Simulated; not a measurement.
{"material": "amorphous SiO₂/largely crystalline HfO₂ with an oxide layer of 75% Ti and 25% Ga", "family": "dipole layers between amorphous silica and largely crystalline hafnia", "design": {"dopant": "Ga", "codopant": "Ti", "share": 75}, "added_cations_1e14_per_cm2": {"Ga": 1.81, "Ti": 5.44}, "method": "Learned potentials made this structure. NEP89 quenched the two films, and PET-MAD relaxed them, and then, with every mass set to 25 u, melted the middle of the stack at 5000 K, held it at 3200 K for 4.5 ps, cooled it to 1400 K in 9 ps and then to 100 K, and relaxed it. r²SCAN at 500 eV (PAW, Γ point, dipole correction) then relaxed it for up to 12 steps, towards 0.12 eV/Å. Atoms tagged 0 stayed where the potentials put them, and those tagged 2 moved as one body. The undoped stacks' and crystalline oxides' values were calculated beforehand in the DFT code, with the same PAW files. A threshold shift is the vacuum step of a blank, which is the same stack with a layer of HfO₂, less this stack's.", "check_against_measurements": "This method missed its check: for six elements, differences between mean shifts were 0.32 V off, where 0.25 was allowed and predicting no change gives 0.44. That supports a large change's direction, and not its size. The other quantities are unchecked. No measured shift was compared for Ga. Measured with Ti alone, in other stacks: about +0.25 V for 1 nm of its oxide (Maeng et al., Applied Physics Letters 96, 082905, 2010).", "limits": "There is no silicon channel, gate metal or fixed charge, and the layer was put at the interface by hand. The potentials have no explicit long-range electrostatics. PET-MAD's energies favour large dipoles more than r²SCAN's do, so it probably exaggerates differences between layers. The slab's free faces can set its gap. The melt's height is fixed by an assumed volume for each oxide, which the added thickness mostly repeats.", "note": "This is one small glass. Its step scatters from glass to glass by 0.6 to 1.2 V, depending on the layer, so only the mean of many is a prediction. A state's shares are as the DFT code divides it among the atoms, and another division would give other shares.", "zero_of_the_shifts": "The blank only adds HfO₂ to HfO₂, which should shift nothing, yet its vacuum step lies 0.26 ± 0.05 V from that of the stack with no layer, for an unknown cause. So the zero of these shifts is unsure by about that much, and those from the blank were mostly more negative than the measured ones.", "threshold_shift_of_all_cells_V": {"mean": 0.003, "standard_error": 0.065, "cells": 126, "mean_from_the_stack_with_no_layer": 0.259}, "r2SCAN": {"vacuum_step_hafnia_less_silica_eV": -1.927, "slab_gap_eV": 2.786, "highest_filled_state_shares": {"Si": 0.0, "O": 0.86, "Hf": 0.03, "Ti": 0.1, "Ga": 0.0}, "lowest_empty_state_shares": {"Si": 0.0, "O": 0.19, "Hf": 0.01, "Ti": 0.79, "Ga": 0.01}, "threshold_shift_V": 0.132, "largest_force_left_eV_per_angstrom": 0.055, "dopants": {"Ga": {"effective_coordination_number": 3.85, "oxygen_bond_angstrom": 1.855, "share_of_its_oxygens_on_Si": 0.14, "share_of_its_oxygens_on_Hf": 0.43}, "Ti": {"effective_coordination_number": 4.26, "oxygen_bond_angstrom": 1.872, "share_of_its_oxygens_on_Si": 0.2, "share_of_its_oxygens_on_Hf": 0.45}}, "Si_O_Si_bridges": 45, "oxygens_on_one_Si": 6, "O_O_bonds": 0}, "structure_from_the_learned_potentials": {"cell_angstrom": [10.5, 10.5, 29.0], "elements": "Si O O Si O O Si O O O O O O O O O O O Si Si O Si O O O O Si Si O O Si O O Si Si O Si O Si Si O O O O Si Si O O O O O O O Si Si O O O Si Si Si O O Si O O O Si O O O Si O O O O Hf O O O O Hf O O O O Hf O O O O O O Hf O Hf O O Hf O O O O Hf Hf Hf Hf Hf O Hf Hf Hf Hf O Hf Hf Hf O Hf O O O O Hf O Hf O O O O O O O O O O Hf O O Hf O Hf O O O O Ti O O Ti O O O O O O Ga O O Ti O Ti Ti Ti O O Ga", "tags": "00100110100011011001000010011011101100100111100001101101110010010111010111121121111211222212122221221222112121112122112211122111221212221122211211111111111111111111111", "positions_angstrom": [[9.808, 4.388, 6.22], [6.827, 3.411, 8.014], [9.635, 6.712, 12.323], [0.954, 9.727, 6.667], [6.502, 7.398, 5.671], [4.97, 6.96, 10.084], [3.009, 4.486, 9.403], [2.878, 5.903, 8.576], [8.66, 7.544, 10.003], [0.759, 0.532, 5.681], [5.803, 4.938, 6.223], [9.678, 7.114, 7.675], [5.137, 5.947, 12.395], [4.755, 10.157, 11.08], [9.866, 4.404, 7.834], [2.994, 8.383, 9.354], [8.846, 1.69, 12.111], [4.779, 7.23, 7.508], [6.358, 0.833, 6.655], [8.747, 0.231, 11.406], [8.28, 4.0, 5.825], [10.03, 7.358, 6.112], [0.396, 3.266, 5.727], [7.738, 0.859, 7.554], [5.309, 3.636, 12.993], [0.888, 8.255, 5.986], [6.811, 3.658, 6.417], [10.019, 7.023, 10.785], [1.955, 10.182, 11.264], [4.859, 0.7, 7.371], [0.037, 4.264, 9.305], [3.216, 7.86, 11.856], [0.015, 6.97, 17.529], [3.263, 0.778, 7.806], [5.795, 3.311, 9.266], [3.452, 4.604, 10.988], [3.914, 7.117, 8.851], [10.159, 9.804, 7.689], [5.875, 9.886, 12.233], [6.037, 6.415, 6.866], [4.265, 3.652, 8.832], [0.92, 2.076, 12.149], [5.66, 1.848, 9.977], [1.59, 3.773, 9.214], [4.739, 7.343, 11.653], [0.844, 1.93, 6.532], [7.196, 6.24, 8.025], [6.655, 10.052, 5.674], [10.175, 5.834, 5.545], [3.474, 1.801, 11.724], [0.015, 5.693, 10.031], [2.39, 1.992, 7.095], [0.763, 8.024, 10.69], [4.327, 1.103, 10.536], [7.415, 8.677, 6.068], [9.58, 9.681, 12.325], [9.818, 3.263, 10.346], [3.239, 0.958, 9.368], [9.21, 0.554, 8.201], [8.287, 7.394, 8.443], [2.132, 0.997, 12.238], [6.299, 2.237, 5.81], [8.869, 8.301, 5.424], [2.234, 8.657, 10.793], [10.222, 1.77, 7.732], [6.087, 4.303, 10.517], [7.215, 10.312, 11.497], [4.939, 4.476, 11.672], [7.6, 8.695, 7.711], [9.127, 0.352, 9.815], [2.43, 9.941, 7.335], [9.98, 2.814, 11.911], [8.071, 5.531, 17.692], [6.296, 0.66, 19.767], [3.906, 0.731, 17.676], [6.317, 9.007, 23.565], [2.769, 9.644, 17.917], [9.608, 7.668, 14.965], [2.819, 9.009, 23.567], [6.365, 5.435, 19.834], [8.347, 8.192, 17.585], [8.079, 6.864, 19.368], [6.191, 0.476, 16.402], [4.563, 6.604, 21.562], [6.051, 3.978, 15.965], [1.042, 4.716, 18.255], [4.562, 2.606, 23.139], [9.815, 6.568, 23.524], [1.065, 9.328, 21.753], [2.815, 3.754, 23.576], [7.699, 2.969, 18.409], [6.313, 1.313, 23.509], [2.898, 5.761, 19.799], [2.816, 10.444, 22.033], [1.058, 1.358, 21.554], [6.317, 10.444, 22.036], [4.561, 1.353, 21.553], [9.903, 2.613, 19.449], [9.816, 10.448, 22.039], [9.817, 9.011, 23.571], [4.413, 6.138, 14.965], [4.566, 9.326, 21.748], [8.066, 1.357, 21.557], [4.567, 7.86, 23.143], [8.186, 1.233, 19.292], [6.368, 4.345, 17.847], [1.063, 2.606, 23.144], [1.087, 1.556, 19.527], [6.31, 3.755, 23.566], [0.863, 6.596, 19.393], [9.602, 4.083, 18.078], [5.888, 5.005, 14.354], [8.068, 7.86, 23.144], [4.094, 8.208, 18.231], [6.314, 5.194, 22.042], [2.814, 5.195, 22.049], [3.034, 4.562, 18.223], [1.235, 8.94, 16.62], [1.066, 7.862, 23.148], [9.813, 1.315, 23.514], [3.678, 9.102, 15.814], [1.512, 8.497, 19.105], [0.336, 5.47, 15.012], [9.815, 5.198, 22.05], [8.069, 6.606, 21.561], [10.142, 9.151, 18.24], [0.991, 0.54, 17.791], [4.789, 5.821, 17.776], [8.066, 4.08, 21.756], [8.069, 9.329, 21.751], [1.594, 7.997, 14.29], [2.816, 6.567, 23.52], [6.512, 8.043, 19.686], [2.811, 1.313, 23.504], [1.064, 4.081, 21.761], [6.318, 6.564, 23.514], [4.924, 6.979, 19.55], [9.87, 0.064, 19.918], [4.561, 4.077, 21.751], [8.063, 2.608, 23.143], [9.813, 3.757, 23.576], [4.446, 1.511, 19.335], [2.571, 2.836, 19.314], [1.061, 6.609, 21.566], [7.728, 5.906, 14.564], [2.813, 0.209, 19.902], [5.798, 9.797, 15.37], [5.841, 8.267, 12.358], [6.028, 7.824, 16.15], [9.491, 5.671, 13.8], [0.006, 0.036, 15.015], [9.712, 7.928, 19.807], [8.893, 0.305, 17.606], [5.568, 0.036, 13.654], [2.511, 6.304, 16.772], [7.684, 9.208, 14.894], [10.121, 1.124, 16.447], [2.356, 0.412, 13.726], [9.664, 4.045, 12.933], [1.942, 9.559, 14.908], [10.021, 2.898, 16.569], [4.203, 7.22, 16.365], [0.916, 6.963, 15.901], [7.882, 7.641, 15.91], [9.677, 5.388, 19.887], [4.769, 3.348, 18.543], [9.379, 9.365, 14.094]]}, "structure_after_r2SCAN": {"cell_angstrom": [10.5, 10.5, 29.0], "elements": "Si O O Si O O Si O O O O O O O O O O O Si Si O Si O O O O Si Si O O Si O O Si Si O Si O Si Si O O O O Si Si O O O O O O O Si Si O O O Si Si Si O O Si O O O Si O O O Si O O O O Hf O O O O Hf O O O O Hf O O O O O O Hf O Hf O O Hf O O O O Hf Hf Hf Hf Hf O Hf Hf Hf Hf O Hf Hf Hf O Hf O O O O Hf O Hf O O O O O O O O O O Hf O O Hf O Hf O O O O Ti O O Ti O O O O O O Ga O O Ti O Ti Ti Ti O O Ga", "tags": "00100110100011011001000010011011101100100111100001101101110010010111010111121121111211222212122221221222112121112122112211122111221212221122211211111111111111111111111", "positions_angstrom": [[9.808, 4.388, 6.22], [6.827, 3.411, 8.014], [9.648, 6.718, 12.322], [0.954, 9.727, 6.667], [6.502, 7.398, 5.671], [4.97, 6.96, 10.081], [2.999, 4.48, 9.386], [2.878, 5.903, 8.576], [8.66, 7.531, 10.003], [0.759, 0.532, 5.681], [5.803, 4.938, 6.223], [9.678, 7.114, 7.675], [5.12, 5.925, 12.38], [4.748, 10.151, 11.065], [9.866, 4.404, 7.834], [3.0, 8.389, 9.339], [8.822, 1.644, 12.097], [4.779, 7.23, 7.508], [6.358, 0.833, 6.655], [8.737, 0.19, 11.379], [8.28, 4.0, 5.825], [10.03, 7.358, 6.112], [0.396, 3.266, 5.727], [7.738, 0.859, 7.554], [5.294, 3.583, 12.921], [0.888, 8.255, 5.986], [6.811, 3.658, 6.417], [10.018, 7.002, 10.775], [1.935, 10.164, 11.235], [4.859, 0.7, 7.371], [0.03, 4.239, 9.299], [3.206, 7.846, 11.84], [0.007, 6.921, 17.434], [3.263, 0.778, 7.806], [5.794, 3.312, 9.26], [3.432, 4.601, 10.972], [3.914, 7.117, 8.851], [10.159, 9.804, 7.689], [5.868, 9.869, 12.211], [6.037, 6.415, 6.866], [4.265, 3.652, 8.832], [0.897, 2.044, 12.132], [5.656, 1.858, 9.987], [1.585, 3.762, 9.197], [4.728, 7.326, 11.649], [0.844, 1.93, 6.532], [7.196, 6.24, 8.025], [6.655, 10.052, 5.674], [10.175, 5.834, 5.545], [3.454, 1.787, 11.716], [-0.005, 5.651, 10.054], [2.39, 1.992, 7.095], [0.771, 7.987, 10.656], [4.324, 1.102, 10.533], [7.415, 8.677, 6.068], [9.588, 9.631, 12.26], [9.808, 3.208, 10.309], [3.238, 0.965, 9.365], [9.21, 0.554, 8.201], [8.287, 7.394, 8.443], [2.115, 0.973, 12.21], [6.299, 2.237, 5.81], [8.869, 8.301, 5.424], [2.229, 8.64, 10.769], [10.222, 1.77, 7.732], [6.083, 4.328, 10.49], [7.212, 10.252, 11.464], [4.923, 4.47, 11.636], [7.6, 8.695, 7.711], [9.123, 0.341, 9.804], [2.43, 9.941, 7.335], [9.955, 2.763, 11.871], [8.066, 5.497, 17.56], [6.304, 0.623, 19.655], [3.934, 0.669, 17.563], [6.321, 8.959, 23.448], [2.773, 9.596, 17.81], [9.604, 7.62, 14.928], [2.822, 8.962, 23.45], [6.377, 5.382, 19.728], [8.342, 8.15, 17.501], [8.087, 6.819, 19.262], [6.26, 0.42, 16.36], [4.567, 6.556, 21.445], [6.057, 3.876, 15.889], [1.05, 4.662, 18.136], [4.565, 2.559, 23.021], [9.819, 6.52, 23.406], [1.069, 9.281, 21.636], [2.819, 3.707, 23.459], [7.715, 2.929, 18.308], [6.316, 1.266, 23.392], [2.908, 5.695, 19.69], [2.819, 10.396, 21.916], [1.061, 1.311, 21.436], [6.321, 10.397, 21.919], [4.565, 1.306, 21.436], [9.924, 2.567, 19.308], [9.82, 10.4, 21.922], [9.821, 8.964, 23.454], [4.445, 6.052, 14.917], [4.57, 9.279, 21.63], [8.069, 1.31, 21.44], [4.571, 7.813, 23.026], [8.194, 1.19, 19.162], [6.376, 4.29, 17.755], [1.066, 2.558, 23.026], [1.087, 1.5, 19.414], [6.314, 3.707, 23.449], [0.873, 6.549, 19.28], [9.615, 4.041, 17.943], [5.898, 4.911, 14.295], [8.072, 7.813, 23.027], [4.072, 8.142, 18.142], [6.317, 5.147, 21.925], [2.818, 5.148, 21.932], [3.038, 4.503, 18.108], [1.244, 8.874, 16.522], [1.07, 7.815, 23.031], [9.817, 1.268, 23.397], [3.68, 9.039, 15.721], [1.505, 8.446, 18.993], [0.319, 5.399, 14.959], [9.819, 5.15, 21.933], [8.072, 6.559, 21.444], [10.138, 9.098, 18.134], [1.004, 0.502, 17.665], [4.799, 5.767, 17.671], [8.07, 4.033, 21.639], [8.073, 9.282, 21.634], [1.574, 7.925, 14.189], [2.819, 6.52, 23.402], [6.508, 7.986, 19.57], [2.815, 1.265, 23.387], [1.068, 4.034, 21.644], [6.322, 6.517, 23.397], [4.928, 6.916, 19.443], [9.88, 0.021, 19.803], [4.564, 4.03, 21.634], [8.067, 2.561, 23.026], [9.816, 3.71, 23.458], [4.448, 1.465, 19.217], [2.567, 2.778, 19.184], [1.065, 6.561, 21.448], [7.723, 5.845, 14.505], [2.814, 0.156, 19.783], [5.821, 9.763, 15.317], [5.813, 8.256, 12.369], [6.028, 7.792, 16.075], [9.479, 5.61, 13.747], [0.003, -0.053, 14.925], [9.717, 7.883, 19.705], [8.902, 0.258, 17.492], [5.576, 0.045, 13.622], [2.514, 6.255, 16.667], [7.673, 9.114, 14.799], [10.13, 1.069, 16.329], [2.357, 0.38, 13.691], [9.628, 4.003, 12.877], [1.936, 9.486, 14.816], [10.002, 2.842, 16.444], [4.214, 7.172, 16.284], [0.919, 6.901, 15.813], [7.879, 7.555, 15.842], [9.677, 5.342, 19.763], [4.781, 3.302, 18.464], [9.372, 9.278, 14.013]]}, "run_times": ["melt and quench of 2 cells with the learned potential PET-MAD, 64 runs (167 atoms): 2,525 to 5,817 s each on 4 vCPUs (AMD EPYC, Intel Xeon).", "r²SCAN relaxation, 128 runs (167 atoms): 104 to 1,191 s each on 16 vCPUs (AMD EPYC, Intel Xeon).", "HSE06 single point, 4 runs (167 atoms): 773 to 1,158 s each on 16 vCPUs (Intel Xeon)."]}